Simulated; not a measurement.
{"formula": "YScO3", "space_group": "Pnma", "property": "core-level shift in X-ray photoemission", "of": {"line": "O 1s", "reference": "IrO₂, in space group 136"}, "method": {"name": "r²SCAN without spin–orbit coupling, with a core electron taken out of one atom in a supercell of 80 atoms, and the valence electrons relaxed (ΔSCF). Our own script subtracts the reference crystal's result", "program": "VASP 6.6.1, with our DFT code and pydefect 0.10.1 for a charged supercell's images", "known_error": "In our tests on 16 lines of oxides with a gap, 11 shifts were 0.4 to 1.5 eV above the measured ones, by 1.1 on average, and the others, which were Ti's and those of the narrow-gap Bi₂O₂Se, were up to 0.8 below them."}, "notes": ["The hole leaves the supercell charged. The screening part includes a correction of +0.48 eV for its periodic images, with the electrons' permittivity of 4.2 to 4.4 that our DFT code gives in r²SCAN.", "Counted from the valence band's top, as the known error's measurements of such crystals are too, a shift tells as much of that top as of the atom's charge. Counted from the Fermi level, as most spectra are, the line would lie higher by up to that top's real distance from the conduction band. The top is r²SCAN's, whose error differs between kinds of state, so a small shift between two crystals with unlike tops may be the functional's.", "The sites of O are numbered as the structure lists them, and a value without a site is the mean over its atoms.", "A positive shift is a higher binding energy than the reference's. The initial-state part is from the level's depth in the ground state, and the screening part is positive where the hole is screened less well than in the reference. Satellites, vibrations and surfaces are left out.", "The level's depth is from the crystal's own cell, and the screening part from two runs of the supercell with the same settings, with the hole and without. There the hole's atom is a species of its own, and the others may have softer PAW files.", "The reference was calculated at its measured structure.", "The remaining notes are on the crystal's structure and ground state.", "The gap in r²SCAN is typically 20 to 30% too narrow, by our tests."], "structure": {"cell": {"a": 5.712, "b": 7.911, "c": 5.421}, "sites": [["Y", "4c", 0.0631, 0.25, 0.4803], ["Sc", "4a", 0, 0, 0], ["O", "4c", 0.4433, 0.25, 0.6292], ["O", "8d", 0.1939, 0.5677, 0.691]], "relaxed_in": "r²SCAN", "starting_structure": "a calculated one from the Materials Project"}, "values": {"binding_energy_from_the_valence_band_top_eV": 527.55, "binding_energy_shift_eV": -2.45, "initial_state_part_eV": -4.03, "screening_part_eV": 1.58, "binding_energy_from_the_valence_band_top_by_site_eV": {"O1": 527.53, "O2": 527.57}, "binding_energy_shift_by_site_eV": {"O1": -2.47, "O2": -2.43}, "initial_state_part_by_site_eV": {"O1": -4.09, "O2": -4.0}, "screening_part_by_site_eV": {"O1": 1.61, "O2": 1.56}, "counted_from": "the valence band's top", "reference_counted_from": "the Fermi level"}, "ground_state": {"method": "r²SCAN", "program": "our DFT code", "energy_above_hull_meV_per_atom": 15, "magnetic_order": "none"}, "run_times": {"this_property": ["Our DFT code, r²SCAN DFPT permittivity and Born charges with their ground state (20 atoms, 36 k-points, further k-points of its own for the field's response): 10 s on 16 vCPUs (AMD EPYC).", "pydefect, image-charge correction: 1 s on 4 vCPUs (AMD EPYC).", "Its runs, timed or not, include those on its reference."]}}